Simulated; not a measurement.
{"material": "amorphous Si₈₂Al₁₈ oxynitride with 23% N", "family": "silicate glasses and oxynitrides", "design": {"base": "Si", "second": "Al", "second_percent": 18, "third": null, "third_percent": 0, "fourth": null, "fourth_percent": 0, "nitrogen": 23}, "nominal_atomic_percent": {"Al": 6.63, "N": 14.52, "O": 48.62, "Si": 30.22}, "method": "One cell of this glass, which learned potentials quenched from the melt and DFT then relaxed. One cell's values scatter about the glass's. Springs kept the hot anions from pairing. So fast a quench leaves more disorder than a real glass has, and the composition may really crystallise or unmix. VASP then calculated the cells in r²SCAN+rVV10 at one k-point, without spin. A cell counts as relaxed if no force is over 0.15 eV/Å. A learned potential proposes how the ions follow a strain or a field, and directions in which it slides are pinned. That can leave one cell's modulus a fifth too high. The moduli are Voigt's averages, an upper bound. Neighbours are counted within 1.32 times the cation's usual distance to its three nearest anions, and their means are over the cations. The mean bond length averages each kind of bond's median. The formation energy is from the elements' crystals and molecules, whose runs had their own cutoff and k-meshes, with no correction. The electrons' responses are plain r²SCAN's. The spectrum is of independent electrons on a finer mesh, with the empty bands raised by HSE06's shift. Tauc's line is fitted where α is 30,000 to 200,000 per cm, and no gap is given where it ends well below the cells' lowest transitions. The index is at 633 nm, from ε∞ in a finite field, with that spectrum's dispersion.", "check_against_measurements": {"summary": "Against measurements on dense films and bulk glasses of oxides and oxynitrides, this method's mean error, and its root-mean-square error in a change, were: density 1% low and 5% (45 cases); Young's modulus 18% low and 21% (29 cases); index 1% high and 3% (34 cases); dielectric constant κ 3% low and 37% (76 cases); Tauc gap 13% low and 23% (31 cases, and 1 with no value). Over amorphous materials of all sorts, they were 1% high and 2% for 50 bond lengths, and 1% high and 13% for 53 coordination numbers. No formation energy or thermal conductivity was compared.", "properties": {"density": {"bar": "met", "least_change_taken_as_resolved": "12%"}, "Young's modulus": {"bar": "missed, with an error in a change of 21% (23% among films), against a bar of 11% and 64% for predicting no change", "least_change_taken_as_resolved": "26%"}, "refractive index": {"bar": "missed, with an error in a change of 4.1% among films, against a bar of 3.5% and 19% for predicting no change", "least_change_taken_as_resolved": "7%"}, "dielectric constant κ": {"bar": "missed, with an error in a change of 37% (45% among films), against a bar of 15% and 90% for predicting no change", "least_change_taken_as_resolved": "57%"}, "Tauc gap": {"bar": "missed, with an error in a change of 23%, against a bar of 9% and 39% for predicting no change", "least_change_taken_as_resolved": "26%"}, "mean bond length": {"bar": "missed, with an error in a change of 2.7% among films, against a bar of 2% and 22% for predicting no change", "least_change_taken_as_resolved": "4%"}, "mean coordination number": {"bar": "missed, with an error in a change of 13% (15% among films), against a bar of 10% and 69% for predicting no change", "least_change_taken_as_resolved": "17%"}}}, "atoms_in_the_cell": {"Al": 7, "N": 15, "O": 50, "Si": 31}, "density_g_per_cm3": 2.505, "youngs_modulus_gpa": 98.999, "mean_coordination": 3.974, "mean_bond_length_angstrom": 1.688, "formation_energy_ev_per_atom": -2.455, "static_dielectric_constant": 5.072, "refractive_index": 1.615, "tauc_gap_ev": 5.455, "bulk_modulus_gpa": 65.812, "shear_modulus_gpa": 39.622, "electronic_dielectric_constant": 2.564, "hse06_gap_between_levels_at_gamma_ev": 4.492, "failures": [], "structure_from_the_learned_potential": {"cubic_cell_side_angstrom": 11.143, "positions_angstrom": {"Al": [[0.863, 10.458, 9.4], [8.544, 0.576, 7.132], [9.545, 3.566, 4.182], [2.21, 9.17, 7.363], [3.526, 9.018, 2.106], [0.69, 8.42, 11.058], [1.028, 4.85, 7.184]], "N": [[6.868, 9.463, 3.551], [7.228, 10.984, 6.029], [0.044, 3.342, 7.798], [9.91, 1.304, 6.117], [2.257, 5.331, 8.538], [5.705, 8.527, 6.043], [9.114, 7.835, 7.951], [7.234, 10.683, 0.811], [2.07, 5.328, 0.269], [8.427, 2.348, 7.85], [1.288, 3.278, 10.311], [3.456, 7.832, 7.72], [10.589, 2.211, 3.629], [8.25, 5.479, 7.556], [5.105, 9.519, 1.378]], "O": [[9.96, 0.543, 0.749], [4.859, 10.473, 4.917], [5.983, 5.863, 3.525], [8.075, 6.491, 10.072], [3.228, 5.548, 3.727], [7.708, 8.099, 1.317], [5.13, 3.734, 7.621], [8.778, 5.731, 1.217], [1.559, 7.811, 9.662], [2.568, 10.046, 3.074], [10.563, 9.229, 9.972], [4.405, 7.984, 3.532], [1.547, 4.571, 5.56], [9.132, 10.994, 4.025], [4.357, 6.38, 1.55], [5.938, 3.38, 2.765], [10.528, 5.236, 10.668], [3.954, 3.639, 5.288], [4.743, 11.011, 10.299], [0.768, 8.398, 3.961], [2.592, 10.46, 8.696], [2.384, 7.986, 1.098], [2.367, 9.531, 5.713], [6.469, 4.047, 5.332], [10.687, 7.715, 1.227], [3.837, 6.791, 10.218], [5.266, 1.248, 1.38], [0.444, 9.493, 7.813], [6.165, 7.258, 8.322], [1.151, 10.273, 0.105], [8.295, 1.234, 10.168], [4.885, 5.965, 6.31], [8.353, 3.85, 10.306], [6.225, 2.506, 9.582], [3.828, 1.675, 8.649], [0.33, 0.94, 9.254], [6.809, 1.066, 3.63], [9.707, 4.013, 5.797], [4.027, 3.822, 10.053], [0.185, 3.774, 1.667], [9.12, 10.485, 8.184], [2.089, 3.151, 3.379], [1.128, 1.225, 1.761], [9.46, 7.674, 3.214], [10.93, 9.978, 2.253], [8.263, 4.385, 3.451], [0.589, 11.052, 4.554], [7.847, 2.031, 1.476], [5.014, 10.672, 7.72], [11.124, 6.236, 6.962]], "Si": [[6.704, 4.403, 3.774], [3.135, 6.609, 0.52], [7.529, 10.926, 4.337], [6.789, 9.358, 1.826], [10.375, 0.8, 4.609], [2.543, 4.436, 9.951], [5.729, 10.28, 6.344], [2.76, 6.928, 8.962], [4.827, 2.938, 8.962], [10.825, 8.481, 2.803], [9.772, 2.822, 6.902], [0.245, 11.132, 1.214], [9.997, 9.194, 8.405], [2.655, 4.198, 4.502], [7.846, 2.578, 9.39], [5.118, 4.364, 6.162], [1.612, 9.817, 4.352], [0.514, 2.473, 9.089], [4.047, 0.089, 8.871], [7.718, 6.795, 8.485], [5.435, 8.999, 4.423], [0.606, 4.444, 0.268], [8.377, 0.791, 0.55], [4.496, 6.319, 3.149], [5.506, 10.984, 0.576], [9.587, 6.369, 7.224], [0.76, 2.56, 2.64], [6.444, 1.916, 2.308], [8.884, 5.278, 10.774], [5.027, 7.388, 7.114], [8.987, 7.231, 1.703]]}}, "structure_relaxed_by_dft": {"cubic_cell_side_angstrom": 11.112, "positions_angstrom": {"Al": [[0.846, 10.411, 9.372], [8.517, 0.585, 7.114], [9.521, 3.542, 4.158], [2.187, 9.136, 7.343], [3.51, 8.994, 2.081], [0.694, 8.381, 11.033], [1.034, 4.836, 7.163]], "N": [[6.847, 9.447, 3.537], [7.205, 10.968, 6.014], [0.05, 3.334, 7.777], [9.875, 1.306, 6.091], [2.257, 5.3, 8.514], [5.675, 8.516, 6.025], [9.072, 7.813, 7.893], [7.209, 10.657, 0.794], [2.066, 5.308, 0.276], [8.406, 2.354, 7.825], [1.28, 3.256, 10.291], [3.437, 7.809, 7.69], [10.563, 2.19, 3.604], [8.211, 5.455, 7.531], [5.091, 9.486, 1.367]], "O": [[9.936, 0.537, 0.769], [4.845, 10.469, 4.895], [5.982, 5.874, 3.527], [8.062, 6.494, 10.042], [3.227, 5.534, 3.723], [7.707, 8.079, 1.314], [5.13, 3.728, 7.615], [8.742, 5.695, 1.223], [1.545, 7.782, 9.624], [2.562, 10.022, 3.052], [10.525, 9.186, 9.948], [4.383, 7.974, 3.524], [1.543, 4.544, 5.54], [9.114, 10.947, 4.006], [4.351, 6.377, 1.547], [5.914, 3.397, 2.757], [10.497, 5.219, 10.628], [3.959, 3.613, 5.276], [4.691, 10.997, 10.281], [0.78, 8.364, 3.975], [2.568, 10.428, 8.668], [2.359, 7.963, 1.085], [2.385, 9.524, 5.706], [6.471, 4.039, 5.321], [10.661, 7.673, 1.233], [3.83, 6.767, 10.184], [5.24, 1.251, 1.384], [0.425, 9.457, 7.779], [6.133, 7.24, 8.303], [1.151, 10.233, 0.103], [8.306, 1.239, 10.134], [4.869, 5.947, 6.286], [8.299, 3.849, 10.273], [6.199, 2.447, 9.557], [3.785, 1.684, 8.615], [0.313, 0.925, 9.227], [6.806, 1.09, 3.625], [9.685, 4.012, 5.769], [4.026, 3.809, 10.051], [0.176, 3.772, 1.675], [9.08, 10.465, 8.176], [2.1, 3.134, 3.362], [1.15, 1.215, 1.748], [9.439, 7.624, 3.227], [10.908, 9.933, 2.255], [8.253, 4.388, 3.431], [0.596, 11.019, 4.546], [7.817, 2.04, 1.461], [5.003, 10.651, 7.711], [11.097, 6.224, 6.936]], "Si": [[6.696, 4.411, 3.764], [3.129, 6.587, 0.516], [7.511, 10.903, 4.324], [6.775, 9.332, 1.812], [10.349, 0.792, 4.591], [2.538, 4.414, 9.933], [5.708, 10.267, 6.327], [2.753, 6.9, 8.928], [4.81, 2.926, 8.949], [10.8, 8.441, 2.82], [9.748, 2.821, 6.877], [0.255, 11.091, 1.217], [9.949, 9.164, 8.379], [2.662, 4.176, 4.489], [7.819, 2.57, 9.36], [5.118, 4.349, 6.152], [1.627, 9.794, 4.344], [0.513, 2.456, 9.063], [4.013, 0.097, 8.845], [7.685, 6.78, 8.455], [5.417, 8.989, 4.405], [0.602, 4.431, 0.273], [8.358, 0.793, 0.547], [4.49, 6.316, 3.147], [5.479, 10.955, 0.578], [9.558, 6.328, 7.206], [0.768, 2.546, 2.628], [6.418, 1.929, 2.302], [8.852, 5.266, 10.742], [5.004, 7.373, 7.089], [8.972, 7.193, 1.708]]}}, "run_times": ["melt and quench on the learned potential PET-MAD-S 1.6 (with VASP's single points, to correct its pressure), 6 runs (98 to 103 atoms): 5,255 to 7,282 s each on 4 vCPUs (AMD EPYC, Intel Xeon).", "r²SCAN+rVV10 relaxation in VASP, 6 runs (98 to 103 atoms): 267 to 547 s each on 16 vCPUs (AMD EPYC, Intel Xeon).", "r²SCAN response to a field in VASP, 4 runs (98 to 103 atoms): 703 to 1,832 s each on 16 vCPUs (AMD EPYC, Intel Xeon).", "r²SCAN response to a field in VASP (again, by damped steps, as the Born charges had missed their sum rule) (103 atoms): 1,991 s on 16 vCPUs (AMD EPYC).", "r²SCAN+rVV10 force constants in VASP, 4 runs (98 to 103 atoms): 446 to 771 s each on 16 vCPUs (AMD EPYC).", "r²SCAN+rVV10 elastic constants in VASP, 6 runs (98 to 103 atoms): 616 to 1,513 s each on 16 vCPUs (AMD EPYC, Intel Xeon).", "HSE06 levels in VASP, 4 runs (98 to 103 atoms): 114 to 153 s each on 16 vCPUs (AMD EPYC, Intel Xeon).", "r²SCAN optical spectrum in VASP, 4 runs (98 to 103 atoms): 319 to 822 s each on 16 vCPUs (AMD EPYC, Intel Xeon)."]}